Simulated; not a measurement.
{"formula": "Ti2V3C4", "space_group": "C2/m", "property": "optical response and colour of a metal", "method": {"name": "r²SCAN", "program": "dft", "known_error": "In our tests on 21 metals, its reflectance near 633 nm missed the measured one by 4 percentage points in the median, but by 19 to 28 in copper, TiN and AuAl₂, and in an earlier test by 38 in VN."}, "notes": ["The spectrum is that of independent particles, without local fields or spin–orbit coupling. The free electrons' damping isn't calculated, but taken as 0.1 eV. The transitions between bands are smeared by 0.1 eV, and their lifetimes, which would smooth peaks and dips, are left out.", "A reflectance is a flat surface's at normal incidence, and the colour is that of its mirror reflection in daylight. They and ε are means over polarisations. The film is free-standing and has that mean ε, and the sunlight is AM1.5G. The sphere is far smaller than the wavelength, and a value for a range is a mean over photon energy.", "The lowest plasmon is taken as the first energy at which ε₁ rises through zero with an ε₂ under 2, or under 5 if that zero is sharp. The strongest peak of energy loss can lie far higher. Over 8 eV ε₁ often grazes zero, so the plasmon can be many eV wide, and another zero could have counted. Its energy hasn't been tested against measurement."], "structure": {"cell": {"a": 9.797, "b": 2.959, "c": 7.273, "beta": 118.83}, "sites": [["Ti", "4i", 0.3968, 0, 0.6092], ["V", "2a", 0, 0, 0], ["V", "4i", 0.2117, 0, 0.8185], ["C", "4i", 0.2018, 0, 0.2977], ["C", "4i", 0.3971, 0, 0.0988]], "relaxed_in": "r²SCAN", "starting_structure": "a calculated one from the Alexandria database"}, "values": {"unscreened_plasma_energy_of_free_electrons_eV": 3.02, "least_unscreened_plasma_energy_over_polarisations_eV": 2.78, "polarisation_of_plasmon_and_onset": "in the direction in which the crystal conducts best", "lowest_plasmon_eV": 12.23, "interband_onset_eV": null, "reflectance_percent": {"450 nm": 45, "550 nm": 48, "633 nm": 51, "650 nm": 51}, "permittivity_at_633_nm": {"ε1": 3.3, "ε2": 19}, "interband_ε2": {"0.5 eV": 58, "0.75 eV": 42, "1 eV": 35, "1.25 eV": 31, "1.5 eV": 24, "2 eV": 18, "3 eV": 16, "5 eV": 12}, "colour_CIELAB": {"L*": 75, "a*": 2, "b*": 3, "C*": 4}, "sunlight_absorbed_by_an_opaque_piece_percent": 46, "daylight_through_a_10_nm_film_percent": 26, "width_of_hyperbolic_range_eV": 0.0, "absorption_of_a_small_sphere_in_water_um2_per_um3": {"400 to 700 nm": 13, "700 to 1350 nm": 5.2}, "mean_interband_ε2_from_800_to_2500_nm": 37}, "ground_state": {"method": "r²SCAN", "program": "dft", "energy_above_hull_meV_per_atom": 43, "magnetic_order": "none"}, "notes_on_the_results": {"notes": ["The free electrons' plasma energy is 3.02 eV (3.3 along b, 3.0 at 11° from a and 2.8 at 40° from c). The plasmon is given for light polarised in the direction in which the crystal conducts best. That polarisation's ε₁ first rises through zero at 0.84 eV, but with an ε₂ of 42 that is too damped to count as a plasmon. The lowest zero that is sharp, or has little loss, is the plasmon at 12.23 eV.", "For light polarised in the direction in which the crystal conducts best, the ε₂ of the transitions between bands is already over 1 at 0.3 eV, the lowest energy that is looked at, so no onset is given. A clear window, in which it stays under 1 just above the plasmon, is looked for only where the plasmon lies under 5 eV.", "At 633 nm, by axis, ε is −1.4 + 17i at 55° from c, 2.9 + 20i along b and 8.5 + 19i at 26° from a. Depending on the polarisation, the reflectance runs from 48 to 53%, a contrast of 5 points.", "The absorption of a small sphere of it in water has no strong, clear peak between 0.5 and 5 eV, but rises to 41 μm² per μm³ by 5 eV. The sphere's plasmon needs ε₁ near −3.5 and a small ε₂.", "From 0.91 eV to 2.07 eV, ε₁ is negative for one polarisation and positive for another, and that is the widest of several such stretches. But to count as hyperbolic it has to be larger in size than ε₂ in both, and no such range is 0.05 eV wide. Within that stretch it comes nearest at 1.92 eV, where ε is −1.7 + 18i at 55° from c and 8.3 + 18i at 26° from a."]}, "run_times": {"this_property": ["r²SCAN single point with independent-particle optics (9 atoms, 735 k-points, 57 empty bands): 18 min on 4 vCPUs (AMD EPYC)."]}}